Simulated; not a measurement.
{"formula": "KZr(HPO4)(PO4)", "space_group": "P2/c", "property": "point defect", "of": {"defect": "O vacancy", "site": ["O", "4g", 0.2548, 0.2913, 0.2142]}, "method": {"name": "HSE06 supercell at one k-point, with the atoms held where r²SCAN left them after a search in PBEsol, and corrected for its size", "program": "VASP 6.6.1, with our DFT code for the band gap and the permittivities, and pydefect 0.10.1 for the correction", "known_error": "Seven anion vacancies' levels were 0.5 eV from measured ones on average."}, "notes": ["Only the nearest neighbours are listed, so longer bonds may be left out.", "The remaining notes are on the crystal's structure and ground state.", "The gap in r²SCAN is typically 20 to 30% too narrow, by our tests."], "caution": "Some of these results are doubtful; see the notes after them.", "structure": {"cell": {"a": 9.278, "b": 5.382, "c": 16.589, "beta": 114.28}, "sites": [["K", "2e", 0, 0.0244, 0.25], ["K", "2f", 0.5, 0.9381, 0.25], ["Zr", "4g", 0.2527, 0.2256, 0.4982], ["H", "4g", 0.2528, 0.4634, 0.2425], ["P", "4g", 0.1627, 0.2733, 0.111], ["P", "4g", 0.3347, 0.2747, 0.8847], ["O", "4g", 0.0126, 0.2408, 0.4098], ["O", "4g", 0.1942, 0.4925, 0.5698], ["O", "4g", 0.2263, 0.0418, 0.0839], ["O", "4g", 0.254, 0.296, 0.7846], ["O", "4g", 0.2548, 0.2913, 0.2142], ["O", "4g", 0.2639, 0.0554, 0.9161], ["O", "4g", 0.3126, 0.4857, 0.4285], ["O", "4g", 0.4874, 0.2223, 0.5865]], "relaxed_in": "r²SCAN", "starting_structure": "a calculated one from the Materials Project"}, "values": {"host_band_gap_eV": 6.18, "stable_charges": [2, 0], "further_charges_may_be_stable": true, "transition_levels": [{"charges": "+2/0", "above_valence_band_eV": 3.16, "below_conduction_band_eV": 3.01}]}, "ground_state": {"method": "r²SCAN", "program": "our DFT code", "energy_above_hull_meV_per_atom": 5, "magnetic_order": "none"}, "notes_on_the_results": {"notes": ["Charges from +2 to 0 were calculated, in a supercell of 104 atoms whose images lie 10.7 Å apart. There, at one mean-value k-point, away from Γ, VASP relaxed eight defect structures with PBEsol, and then, with r²SCAN, the best at each charge that the defect held. A relaxation stops, often at its first step in the second functional, once it is predicted to gain under 4 meV more in the first or 8 meV in the second, and that gain is counted. One that runs out of steps may have up to 50 meV left. The size correction (after Kumagai and Oba) uses a static permittivity of 7.7 to 8.5 by axis. Of three sites it is on the one that is lowest at a charge of +2, by 1.11 and 1.42 eV in PBEsol. Its other charges were started only there, and on another site its levels may differ. Of the eight sites that O has, only three were calculated.", "VASP then ran HSE06 on three of the defect's structures and on the perfect cell, with the atoms held. Those are the states that were stable in r²SCAN or might become so, and the hybrid hasn't tested any other charge. The valence-band top is the perfect cell's highest level, moved by r²SCAN's step from its k-point to the true top, and the gap of 6.2 eV is HSE06's by our DFT code.", "As the Fermi level rises through the gap, the defect's charge goes from +2 to 0. (+2/0) lies 3.16 eV above the valence-band top and 3.01 eV below the conduction-band bottom. It takes more than one electron at once (negative U), and there the charge +1 lies 0.32 eV higher. No negative state was found to be stable in the gap.", "Counting from the valence-band top, the study from r²SCAN's energies, in the same gap, has (+2/0) at 3.09 eV.", "At a charge of +2, one P atom nearby moves 1.1 Å away from the site, and then has 4 O at 1.50 to 1.69 Å. At a charge of 0, its nearest H (at first 1.04 Å away) moves about 0.4 Å outwards.", "At a charge of +2, HSE06 leaves a force of 0.8 eV/Å, net of any in the perfect cell, on an atom, so that state might gain up to some tenths of an eV by relaxing.", "No run was made at a negative charge, since the search stops where PBEsol shows no level of the defect's own for more electrons, so such a state isn't ruled out.", "HSE06 often makes so wide a gap too narrow, by a few tenths of an eV or, in the widest, by over 2 eV, so levels may lie further from one edge or both than is given, and one just inside the true gap may be missed."]}, "run_times": {"this_property": ["Our DFT code, r²SCAN single point (52 atoms, 12 k-points): 11 s on 16 vCPUs (AMD EPYC).", "Our DFT code, HSE06 single point with band energies (52 atoms, 8 k-points, bands at 3 k-points): 2.7 min on 32 vCPUs (AMD EPYC).", "Our DFT code, r²SCAN single point with band energies (52 atoms, 30 k-points, bands at 4 k-points): 17 s on 16 vCPUs (AMD EPYC).", "Our DFT code, r²SCAN DFPT Γ-point phonons, permittivity and Born charges with their ground state (52 atoms, 12 k-points, further k-points of its own for the field's response): 2.7 min on 16 vCPUs (AMD EPYC).", "pydefect, finite-size charge corrections, 10 runs: 2 to 3 s each on 4 vCPUs (AMD EPYC), summing to 23 s.", "Its runs, timed or not, include those on the perfect crystal, and the semilocal search for the defect's structures."]}}